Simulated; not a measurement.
{"series": "dissociative adsorption, as the reaction changes (crystal: Ge; face: (001)-2×1; cover of the other sites: none; top layers: with its top layer of Si; at whichever two nearby dimer atoms give the lowest path (bare Si and bare Si))", "what_changes": "the reaction", "about": "These values are gathered from the members' own records, and the series may have further members that aren't given here. A pair of members is compared in the methods that have both. The methods disagree on it if two put it in opposite orders, each by more than any stated margin, and it's otherwise too close to tell if one is within that margin. Signs are counted likewise. A percentage is null where the mean size is within the margin. Agreement between methods doesn't show that they're right.", "quantities": [{"quantity": "the barrier from the lowest earlier minimum on the surface to the saddle, in eV", "methods_and_checks": ["Plane-wave PAW DFT on slabs in the DFT code, with no zero-point terms. A learned potential proposed the structures, r²SCAN+rVV10 converged them, and any other method is a single point on those. This sort of step missed our check against measurements. Against 3 measured activation energies of hydrides' and HCl's sticking on Si(001) and Ge(001), with zero-point terms added and the lowest of our mechanisms for each, r²SCAN+rVV10 was off by 0.33 eV on average (98% of their mean size), and too low in each. On the same structures the error was 0.26 eV (77%) in HSE06-D3(BJ), 0.21 eV (62%) in rev-vdW-DF2, 0.19 eV (57%) in RPBE. An apparent activation energy of sticking is only a rough measure of the saddle's energy from the gas. RPBE has no dispersion term, so can put a state that dispersion binds, as it does a large adsorbed molecule, far too high. The methods' agreement is therefore also counted without it."], "members": [{"member": "Ge₂H₆(g) → GeH₃* + GeH₃*", "note": "Its own record lists a doubt.", "r²SCAN+rVV10": 0.58, "HSE06-D3(BJ)": 0.57, "rev-vdW-DF2": 0.56, "RPBE": 0.67}, {"member": "SiHCl₃(g) → SiHCl₂* + Cl*", "note": "Its value was withheld."}, {"member": "SiH₂Cl₂(g) → SiH₂Cl* + Cl*", "r²SCAN+rVV10": 0.04, "HSE06-D3(BJ)": 0.03, "rev-vdW-DF2": 0.07, "RPBE": 0.04}, {"member": "Si₂H₆(g) → SiH₃* + SiH₃*", "note": "Its own record lists a doubt.", "r²SCAN+rVV10": 0.66, "HSE06-D3(BJ)": 0.73, "rev-vdW-DF2": 0.69, "RPBE": 0.52}], "agreement": {"margin": 0.03, "all methods but RPBE": {"on_each_member's_sign": {"agree": 2, "disagree": 0, "too_close_to_tell": 1}, "on_each_pair's_order": {"agree": 3, "disagree": 0}}, "all methods": {"on_each_member's_sign": {"agree": 2, "disagree": 0, "too_close_to_tell": 1}, "on_each_pair's_order": {"agree": 2, "disagree": 1}}, "HSE06-D3(BJ) against r²SCAN+rVV10": {"on_each_member's_sign": {"agree": 2, "disagree": 0, "too_close_to_tell": 1}, "on_each_pair's_order": {"agree": 3, "disagree": 0}, "mean_difference": 0.0167, "mean_absolute_difference_as_percent_of_the_mean_size": 7.0, "mean_absolute_difference_in_changes_between_members_as_percent_of_their_mean_size": 12.9}, "rev-vdW-DF2 against r²SCAN+rVV10": {"on_each_member's_sign": {"agree": 3, "disagree": 0}, "on_each_pair's_order": {"agree": 3, "disagree": 0}, "mean_difference": 0.0133, "mean_absolute_difference_as_percent_of_the_mean_size": 6.2, "mean_absolute_difference_in_changes_between_members_as_percent_of_their_mean_size": 8.1}, "RPBE against r²SCAN+rVV10": {"on_each_member's_sign": {"agree": 3, "disagree": 0}, "on_each_pair's_order": {"agree": 2, "disagree": 1}, "mean_difference": -0.0167, "mean_absolute_difference_as_percent_of_the_mean_size": 18.0, "mean_absolute_difference_in_changes_between_members_as_percent_of_their_mean_size": 37.1}}}, {"quantity": "the largest rise on the whole way from the reactants to the products, any desorption included, in eV", "methods_and_checks": ["Plane-wave PAW DFT on slabs in the DFT code, with no zero-point terms. A learned potential proposed the structures, r²SCAN+rVV10 converged them, and any other method is a single point on those. This sort of step missed our check against measurements. Against 3 measured activation energies of hydrides' and HCl's sticking on Si(001) and Ge(001), with zero-point terms added and the lowest of our mechanisms for each, r²SCAN+rVV10 was off by 0.33 eV on average (98% of their mean size), and too low in each. On the same structures the error was 0.26 eV (77%) in HSE06-D3(BJ), 0.21 eV (62%) in rev-vdW-DF2, 0.19 eV (57%) in RPBE. An apparent activation energy of sticking is only a rough measure of the saddle's energy from the gas. RPBE has no dispersion term, so can put a state that dispersion binds, as it does a large adsorbed molecule, far too high. The methods' agreement is therefore also counted without it."], "members": [{"member": "Ge₂H₆(g) → GeH₃* + GeH₃*", "note": "Its own record lists a doubt.", "r²SCAN+rVV10": 0.58, "HSE06-D3(BJ)": 0.57, "rev-vdW-DF2": 0.56, "RPBE": 0.79}, {"member": "SiHCl₃(g) → SiHCl₂* + Cl*", "note": "Its value was withheld."}, {"member": "SiH₂Cl₂(g) → SiH₂Cl* + Cl*", "r²SCAN+rVV10": 0.04, "HSE06-D3(BJ)": 0.03, "rev-vdW-DF2": 0.07, "RPBE": 0.2}, {"member": "Si₂H₆(g) → SiH₃* + SiH₃*", "note": "Its own record lists a doubt.", "r²SCAN+rVV10": 0.66, "HSE06-D3(BJ)": 0.73, "rev-vdW-DF2": 0.69, "RPBE": 0.72}], "agreement": {"margin": 0.03, "all methods but RPBE": {"on_each_member's_sign": {"agree": 2, "disagree": 0, "too_close_to_tell": 1}, "on_each_pair's_order": {"agree": 3, "disagree": 0}}, "all methods": {"on_each_member's_sign": {"agree": 2, "disagree": 0, "too_close_to_tell": 1}, "on_each_pair's_order": {"agree": 2, "disagree": 1}}, "HSE06-D3(BJ) against r²SCAN+rVV10": {"on_each_member's_sign": {"agree": 2, "disagree": 0, "too_close_to_tell": 1}, "on_each_pair's_order": {"agree": 3, "disagree": 0}, "mean_difference": 0.0167, "mean_absolute_difference_as_percent_of_the_mean_size": 7.0, "mean_absolute_difference_in_changes_between_members_as_percent_of_their_mean_size": 12.9}, "rev-vdW-DF2 against r²SCAN+rVV10": {"on_each_member's_sign": {"agree": 3, "disagree": 0}, "on_each_pair's_order": {"agree": 3, "disagree": 0}, "mean_difference": 0.0133, "mean_absolute_difference_as_percent_of_the_mean_size": 6.2, "mean_absolute_difference_in_changes_between_members_as_percent_of_their_mean_size": 8.1}, "RPBE against r²SCAN+rVV10": {"on_each_member's_sign": {"agree": 3, "disagree": 0}, "on_each_pair's_order": {"agree": 2, "disagree": 1}, "mean_difference": 0.143, "mean_absolute_difference_as_percent_of_the_mean_size": 33.6, "mean_absolute_difference_in_changes_between_members_as_percent_of_their_mean_size": 24.2}}}, {"quantity": "the saddle's energy from the gas, in eV", "methods_and_checks": ["Plane-wave PAW DFT on slabs in the DFT code, with no zero-point terms. A learned potential proposed the structures, r²SCAN+rVV10 converged them, and any other method is a single point on those. This sort of step missed our check against measurements. Against 3 measured activation energies of hydrides' and HCl's sticking on Si(001) and Ge(001), with zero-point terms added and the lowest of our mechanisms for each, r²SCAN+rVV10 was off by 0.33 eV on average (98% of their mean size), and too low in each. On the same structures the error was 0.26 eV (77%) in HSE06-D3(BJ), 0.21 eV (62%) in rev-vdW-DF2, 0.19 eV (57%) in RPBE. An apparent activation energy of sticking is only a rough measure of the saddle's energy from the gas. RPBE has no dispersion term, so can put a state that dispersion binds, as it does a large adsorbed molecule, far too high. The methods' agreement is therefore also counted without it."], "members": [{"member": "Ge₂H₆(g) → GeH₃* + GeH₃*", "note": "Its own record lists a doubt.", "r²SCAN+rVV10": -0.11, "HSE06-D3(BJ)": -0.31, "rev-vdW-DF2": -0.05, "RPBE": 0.79}, {"member": "SiHCl₃(g) → SiHCl₂* + Cl*", "note": "Its value was withheld."}, {"member": "SiH₂Cl₂(g) → SiH₂Cl* + Cl*", "r²SCAN+rVV10": -0.38, "HSE06-D3(BJ)": -0.52, "rev-vdW-DF2": -0.28, "RPBE": 0.2}, {"member": "Si₂H₆(g) → SiH₃* + SiH₃*", "note": "Its own record lists a doubt.", "r²SCAN+rVV10": 0.06, "HSE06-D3(BJ)": -0.06, "rev-vdW-DF2": 0.15, "RPBE": 0.72}], "agreement": {"margin": 0.03, "all methods but RPBE": {"on_each_member's_sign": {"agree": 2, "disagree": 1}, "on_each_pair's_order": {"agree": 3, "disagree": 0}}, "all methods": {"on_each_member's_sign": {"agree": 0, "disagree": 3}, "on_each_pair's_order": {"agree": 2, "disagree": 1}}, "HSE06-D3(BJ) against r²SCAN+rVV10": {"on_each_member's_sign": {"agree": 2, "disagree": 1}, "on_each_pair's_order": {"agree": 3, "disagree": 0}, "mean_difference": -0.153, "mean_absolute_difference_as_percent_of_the_mean_size": 83.6, "mean_absolute_difference_in_changes_between_members_as_percent_of_their_mean_size": 18.2}, "rev-vdW-DF2 against r²SCAN+rVV10": {"on_each_member's_sign": {"agree": 3, "disagree": 0}, "on_each_pair's_order": {"agree": 3, "disagree": 0}, "mean_difference": 0.0833, "mean_absolute_difference_as_percent_of_the_mean_size": 45.5, "mean_absolute_difference_in_changes_between_members_as_percent_of_their_mean_size": 9.1}, "RPBE against r²SCAN+rVV10": {"on_each_member's_sign": {"agree": 1, "disagree": 2}, "on_each_pair's_order": {"agree": 2, "disagree": 1}, "mean_difference": 0.713, "mean_absolute_difference_as_percent_of_the_mean_size": 389.1, "mean_absolute_difference_in_changes_between_members_as_percent_of_their_mean_size": 72.7}}}, {"quantity": "the adsorption energy, in eV", "methods_and_checks": ["Plane-wave PAW DFT on slabs in the DFT code, with no zero-point terms. A learned potential proposed the structures, r²SCAN+rVV10 converged them, and any other method is a single point on those. This sort of step missed our check against measurements. Against 3 measured activation energies of hydrides' and HCl's sticking on Si(001) and Ge(001), with zero-point terms added and the lowest of our mechanisms for each, r²SCAN+rVV10 was off by 0.33 eV on average (98% of their mean size), and too low in each. On the same structures the error was 0.26 eV (77%) in HSE06-D3(BJ), 0.21 eV (62%) in rev-vdW-DF2, 0.19 eV (57%) in RPBE. An apparent activation energy of sticking is only a rough measure of the saddle's energy from the gas. RPBE has no dispersion term, so can put a state that dispersion binds, as it does a large adsorbed molecule, far too high. The methods' agreement is therefore also counted without it."], "members": [{"member": "Ge₂H₆(g) → GeH₃* + GeH₃*", "note": "Its own record lists a doubt.", "r²SCAN+rVV10": -0.69, "HSE06-D3(BJ)": -0.89, "rev-vdW-DF2": -0.61, "RPBE": 0.12}, {"member": "SiHCl₃(g) → SiHCl₂* + Cl*", "note": "Its own record lists a doubt.", "r²SCAN+rVV10": -0.48, "HSE06-D3(BJ)": -0.71, "rev-vdW-DF2": -0.42, "RPBE": 0.46}, {"member": "SiH₂Cl₂(g) → SiH₂Cl* + Cl*", "r²SCAN+rVV10": -0.42, "HSE06-D3(BJ)": -0.55, "rev-vdW-DF2": -0.36, "RPBE": 0.16}, {"member": "Si₂H₆(g) → SiH₃* + SiH₃*", "note": "Its own record lists a doubt.", "r²SCAN+rVV10": -0.6, "HSE06-D3(BJ)": -0.79, "rev-vdW-DF2": -0.54, "RPBE": 0.19}], "agreement": {"margin": 0.03, "all methods but RPBE": {"on_each_member's_sign": {"agree": 4, "disagree": 0}, "on_each_pair's_order": {"agree": 6, "disagree": 0}}, "all methods": {"on_each_member's_sign": {"agree": 0, "disagree": 4}, "on_each_pair's_order": {"agree": 4, "disagree": 1, "too_close_to_tell": 1}}, "HSE06-D3(BJ) against r²SCAN+rVV10": {"on_each_member's_sign": {"agree": 4, "disagree": 0}, "on_each_pair's_order": {"agree": 6, "disagree": 0}, "mean_difference": -0.188, "mean_absolute_difference_as_percent_of_the_mean_size": 34.2, "mean_absolute_difference_in_changes_between_members_as_percent_of_their_mean_size": 33.3}, "rev-vdW-DF2 against r²SCAN+rVV10": {"on_each_member's_sign": {"agree": 4, "disagree": 0}, "on_each_pair's_order": {"agree": 6, "disagree": 0}, "mean_difference": 0.065, "mean_absolute_difference_as_percent_of_the_mean_size": 11.9, "mean_absolute_difference_in_changes_between_members_as_percent_of_their_mean_size": 6.5}, "RPBE against r²SCAN+rVV10": {"on_each_member's_sign": {"agree": 0, "disagree": 4}, "on_each_pair's_order": {"agree": 4, "disagree": 1, "too_close_to_tell": 1}, "mean_difference": 0.78, "mean_absolute_difference_as_percent_of_the_mean_size": 142.5, "mean_absolute_difference_in_changes_between_members_as_percent_of_their_mean_size": 118.3}}}, {"quantity": "the reaction energy, in eV", "methods_and_checks": ["Plane-wave PAW DFT on slabs in the DFT code, with no zero-point terms. A learned potential proposed the structures, r²SCAN+rVV10 converged them, and any other method is a single point on those. This sort of step missed our check against measurements. Against 3 measured activation energies of hydrides' and HCl's sticking on Si(001) and Ge(001), with zero-point terms added and the lowest of our mechanisms for each, r²SCAN+rVV10 was off by 0.33 eV on average (98% of their mean size), and too low in each. On the same structures the error was 0.26 eV (77%) in HSE06-D3(BJ), 0.21 eV (62%) in rev-vdW-DF2, 0.19 eV (57%) in RPBE. An apparent activation energy of sticking is only a rough measure of the saddle's energy from the gas. RPBE has no dispersion term, so can put a state that dispersion binds, as it does a large adsorbed molecule, far too high. The methods' agreement is therefore also counted without it."], "members": [{"member": "Ge₂H₆(g) → GeH₃* + GeH₃*", "note": "Its own record lists a doubt.", "r²SCAN+rVV10": -2.59, "HSE06-D3(BJ)": -2.74, "rev-vdW-DF2": -2.27, "RPBE": -1.72}, {"member": "SiHCl₃(g) → SiHCl₂* + Cl*", "note": "Its own record lists a doubt.", "r²SCAN+rVV10": -2.45, "HSE06-D3(BJ)": -2.63, "rev-vdW-DF2": -2.2, "RPBE": -1.5}, {"member": "SiH₂Cl₂(g) → SiH₂Cl* + Cl*", "r²SCAN+rVV10": -2.4, "HSE06-D3(BJ)": -2.54, "rev-vdW-DF2": -2.13, "RPBE": -1.51}, {"member": "Si₂H₆(g) → SiH₃* + SiH₃*", "note": "Its own record lists a doubt.", "r²SCAN+rVV10": -2.6, "HSE06-D3(BJ)": -2.73, "rev-vdW-DF2": -2.3, "RPBE": -1.75}], "agreement": {"margin": 0.03, "all methods but RPBE": {"on_each_member's_sign": {"agree": 4, "disagree": 0}, "on_each_pair's_order": {"agree": 5, "disagree": 0, "too_close_to_tell": 1}}, "all methods": {"on_each_member's_sign": {"agree": 4, "disagree": 0}, "on_each_pair's_order": {"agree": 4, "disagree": 0, "too_close_to_tell": 2}}, "HSE06-D3(BJ) against r²SCAN+rVV10": {"on_each_member's_sign": {"agree": 4, "disagree": 0}, "on_each_pair's_order": {"agree": 5, "disagree": 0, "too_close_to_tell": 1}, "mean_difference": -0.15, "mean_absolute_difference_as_percent_of_the_mean_size": 6.0, "mean_absolute_difference_in_changes_between_members_as_percent_of_their_mean_size": 21.6}, "rev-vdW-DF2 against r²SCAN+rVV10": {"on_each_member's_sign": {"agree": 4, "disagree": 0}, "on_each_pair's_order": {"agree": 5, "disagree": 0, "too_close_to_tell": 1}, "mean_difference": 0.285, "mean_absolute_difference_as_percent_of_the_mean_size": 11.4, "mean_absolute_difference_in_changes_between_members_as_percent_of_their_mean_size": 32.4}, "RPBE against r²SCAN+rVV10": {"on_each_member's_sign": {"agree": 4, "disagree": 0}, "on_each_pair's_order": {"agree": 4, "disagree": 0, "too_close_to_tell": 2}, "mean_difference": 0.89, "mean_absolute_difference_as_percent_of_the_mean_size": 35.5, "mean_absolute_difference_in_changes_between_members_as_percent_of_their_mean_size": 43.2}}}]}